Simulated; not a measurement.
{"formula": "PaS2Br2", "space_group": "C2/m", "property": "band gap", "method": {"name": "HSE06, without phonons or spin–orbit coupling", "program": "dft", "known_error": "We have no test on such magnets, and in our tests on four magnetic dioxides of actinides HSE06 missed the measured gap by 0.3 eV on average."}, "notes": ["HSE06 with spin–orbit coupling isn't set up here for magnets.", "Spin–orbit coupling, which is left out, splits a partly filled f shell, and may change this gap markedly.", "Coordinates of k are in the reciprocal axes of the conventional cell.", "The remaining notes are on the crystal's structure and ground state.", "Few compounds of Pa have been made, so a missing competing phase is likelier than usual.", "A partly filled 5f shell has several states in r²SCAN, and a calculation can end in one that is up to 0.1 eV per atom above the lowest, with another gap and another ranking of the magnetic orders.", "r²SCAN puts the filled 5f levels of protactinium too high and the empty ones too low, so the real gap may be much wider than r²SCAN's, as it was by 1.5 to 2 eV in our tests of three dioxides.", "The ground state's two gaps alone don't show whether spin–orbit coupling has inverted the bands.", "r²SCAN+rVV10 can choose the wrong magnetic order, or give one to a crystal that really has none."], "caution": "The crystal's structure or ground state is in some doubt; see the notes after the results.", "values": {"band_gap_eV": 1.86, "gap_type": "direct", "valence_top_at": "zone-boundary point k = (0.5, 0.5, −0.5)", "conduction_bottom_at": "zone-boundary point k = (0.5, 0.5, −0.5)", "least_direct_gap_eV": 1.86, "band_gap_with_spin_orbit_eV": null}, "structure": {"cell": {"a": 7.079, "b": 12.754, "c": 7.062, "beta": 111.53}, "sites": [["Pa", "4g", 0, 0.1406, 0], ["S", "4i", 0.1432, 0, 0.3204], ["S", "4i", 0.3191, 0, 0.1416], ["Br", "8j", 0.2648, 0.3009, 0.2519]], "relaxed_in": "r²SCAN+rVV10", "starting_structure": "a calculated one from the Alexandria database"}, "ground_state": {"method": "r²SCAN+rVV10", "program": "dft", "energy_above_hull_meV_per_atom": 61, "band_gap_eV": 0.24, "band_gap_with_spin_orbit_eV": 0.16, "magnetic_order": "ferromagnetic", "kind_of_order_is_decided_in_this_method": false}, "notes_on_the_results": {"notes": ["Both edges belong to the majority spin.", "The remaining notes are on the crystal's structure and ground state.", "The crystal's relaxation moved far from the starting structure.", "The ground state's moments on protactinium are the spins alone, without the orbital moments that spin–orbit coupling brings. The real moments on protactinium, and their order, may be quite different, or they may vanish.", "The magnetic order is undecided, since the lowest states are too close to rank with confidence.", "The gap depends on the order: in r²SCAN+rVV10 and on the same k-points, another state, with opposed spins and no net moment, has a gap that is 0.18 eV wider.", "A distortion to a lower symmetry strains the crystal by up to 0.4% and shifts atoms by up to 0.03 Å, which is averaged out in the structure that is given."]}, "run_times": {"this_property": ["HSE06 single point with band energies, 2 runs (10 atoms, 3×3×3 k-mesh, bands at 7 k-points, spin-polarised): 9.1 to 23 min each on 16 vCPUs (Intel Xeon).", "PBEsol+U single point, 3 runs (10 atoms, 8 k-points, spin-polarised): 16 to 89 s each on 4 vCPUs (Intel Xeon), summing to 2.2 min.", "PBEsol+U search for the lowest filling of the orbitals (10 atoms, 8 k-points, spin-polarised, light settings): 87 s on 4 vCPUs (Intel Xeon).", "Together these used 8.8 vCPU-hours."]}}